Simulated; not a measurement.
{"material": "amorphous Sb₃₆As₂₈Se₃₆", "nominal_atomic_percent": {"As": 28.0, "Sb": 36.0, "Se": 36.0}, "how_its_cells_were_made": "A learned potential (a NEP) cooled 6 melts of about 100 atoms (starting temperature 1200 K) at 0.7 K/ps, under 0.3 GPa, and another, PET-MAD, annealed them. VASP, in r²SCAN+rVV10 without spin, then relaxed each glass's atoms and volume at 0 K. The melts were cooled under a load, which was chosen to bring six trial glasses near their measured densities. So fast a quench leaves more disorder than a real glass has, and the composition may really crystallise or unmix.", "cell": "Number 1 of 6. One cell's values scatter about the glass's.", "atoms_in_the_cell": {"As": 28, "Sb": 36, "Se": 36}, "structure": {"method": "A learned potential's quench, last relaxed in r²SCAN+rVV10 by our DFT code.", "cubic_cell_side_angstrom": 14.258, "positions_angstrom": {"As": [[6.77, 2.14, 5.79], [5.36, 0.91, 8.74], [0.15, 3.86, 14.13], [0.66, 1.94, 1.28], [3.01, 2.61, 1.38], [11.67, 2.83, 3.24], [12.18, 5.36, 8.9], [11.23, 1.5, 1.19], [3.59, 13.8, 9.82], [3.85, 11.38, 9.52], [8.56, 3.27, 13.26], [11.66, 2.97, 8.3], [8.26, 2.23, 7.79], [14.03, 12.82, 10.43], [7.15, 13.61, 9.49], [5.34, 0.18, 6.4], [10.02, 3.27, 6.41], [4.81, 4.15, 7.62], [14.11, 2.37, 3.57], [1.29, 1.73, 11.24], [0.94, 3.65, 7.8], [10.96, 14.24, 9.14], [10.79, 1.3, 5.03], [12.6, 9.01, 1.6], [8.83, 2.32, 1.31], [1.24, 0.2, 9.22], [10.2, 11.9, 5.5], [8.9, 14.12, 7.81]], "Sb": [[8.34, 0.81, 4.0], [3.79, 4.66, 10.05], [9.92, 5.76, 10.58], [5.59, 6.87, 10.39], [4.95, 6.48, 6.31], [2.83, 3.61, 5.92], [3.64, 0.72, 12.24], [14.09, 5.13, 10.84], [0.1, 6.14, 7.21], [7.94, 0.89, 12.26], [8.68, 7.69, 7.33], [5.98, 3.93, 13.64], [10.74, 6.16, 4.3], [10.68, 0.01, 11.82], [4.12, 0.86, 3.1], [0.68, 10.08, 7.78], [12.69, 8.78, 10.51], [13.24, 11.57, 1.15], [0.43, 4.96, 3.62], [8.15, 14.03, 0.73], [0.96, 10.43, 10.64], [6.37, 11.22, 8.53], [3.54, 9.72, 5.0], [12.16, 8.74, 4.25], [0.01, 14.16, 12.76], [11.56, 11.62, 9.09], [6.92, 10.15, 11.24], [10.11, 10.07, 13.43], [6.66, 9.85, 3.41], [0.84, 8.19, 1.89], [0.89, 12.91, 4.52], [11.72, 3.62, 13.84], [4.79, 11.66, 0.62], [7.35, 6.43, 1.94], [3.29, 4.97, 2.61], [4.19, 8.1, 14.07]], "Se": [[1.27, 6.87, 9.43], [12.02, 2.28, 11.63], [5.37, 11.98, 12.25], [2.44, 6.87, 5.71], [6.27, 4.14, 2.46], [9.83, 5.91, 1.67], [9.56, 10.81, 7.57], [7.98, 12.57, 4.83], [9.08, 11.58, 11.54], [5.84, 3.29, 11.02], [1.78, 9.45, 14.18], [9.99, 10.07, 3.97], [1.15, 10.27, 4.11], [12.85, 12.93, 3.37], [8.19, 5.42, 8.69], [13.44, 2.42, 6.73], [3.06, 0.96, 5.95], [2.32, 12.96, 13.2], [10.73, 12.14, 0.72], [13.61, 5.64, 1.36], [4.89, 11.72, 3.85], [3.64, 8.22, 11.55], [2.96, 5.82, 0.13], [6.78, 6.43, 13.5], [13.06, 6.91, 12.37], [2.25, 13.47, 2.38], [7.14, 10.56, 0.96], [11.15, 7.46, 6.93], [12.46, 10.48, 12.44], [4.57, 8.21, 3.06], [13.25, 11.96, 7.11], [5.48, 0.01, 0.81], [8.22, 6.53, 4.97], [2.75, 11.66, 7.34], [4.89, 8.2, 8.24], [9.65, 8.27, 10.61]]}}, "density": {"method": "The volume that VASP's r²SCAN+rVV10 gave after the learned potential's quench.", "known_error": "It was about 4% under the measured density in 32 chalcogenide glasses and films.", "g_per_cm3": 5.34}, "thermal_conductivity": {"method": "Calculated by the harmonic theory of Allen and Feldman, in r²SCAN+rVV10 without spin, by our plane-wave PAW DFT code. That relaxed the cell's atoms again at its volume, to 0.003 eV/Å, and found its force constants by perturbation theory, at 300 eV and Γ. They were interpolated to 4×4×4 wavevectors, with the long-ranged forces of the Born charges. A mode's diffusivity sums its couplings to the others by the heat flux, and we gave that sum's delta function a Gaussian's standard deviation of 0.35 meV, which is four spacings of the lower half of the modes. The modes have Bose–Einstein statistics, and the structure is frozen at every temperature. Anharmonicity, the long free paths of sound waves, any electrons' heat and a film's interfaces are left out.", "known_error": "It usually reads low, and it failed its check on changes. For about 35 chalcogenide glasses and films at room temperature, it gave a median of about 0.75 of the measured value, and 0.6 to 1.15 for eight in ten. Most bulk selenides read about 0.7, as did Ge₂Sb₂Te₅, the best-measured film, while one laboratory's films and two Te-rich glasses mostly read high. It followed the changes among bulk Ge–Ga–Se glasses, but among like tellurides it did worse than assuming none. Other temperatures are unchecked, and many such glasses soften or crystallise below 600 K.", "cautions": ["Some of these results are doubtful; see the notes after them."], "at_300_k_w_per_m_k": 0.175, "along_x_y_and_z_at_300_k_w_per_m_k": [0.199, 0.149, 0.177], "by_temperature_w_per_m_k": {"100 K": 0.158, "150 K": 0.168, "200 K": 0.172, "250 K": 0.174, "300 K": 0.175, "400 K": 0.176, "500 K": 0.177, "600 K": 0.177}, "notes_on_the_results": {"cautions": ["In this cell, some interpolated modes away from Γ are imaginary, and are left out."]}}, "dielectric_response": {"method": "Perturbation theory in r²SCAN+rVV10 by our DFT code, on one shifted k-point, with the ions' part from the harmonic modes at Γ. One soft mode can dominate that part in a cell.", "known_error": "These weren't checked against measurements, and defect levels in a quenched cell's gap can inflate them. In 99 chalcogenide cells the electronic constant was a median 6% above that of a method in VASP, and the static one 9%. In this cell, the program warned that the k-points may be too few for this response.", "electronic_dielectric_constant": 14.7, "static_dielectric_constant": 26.9, "mean_born_charges_e": {"As": -0.01, "Sb": 2.25, "Se": -2.24}}, "run_times": ["r²SCAN+rVV10 relaxation, perturbation theory with a field and Allen–Feldman sums in our DFT code (100 atoms): 1,084 s on 16 vCPUs (AMD EPYC)."]}